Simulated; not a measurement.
{"formula": "BiTe", "space_group": "P-3m1", "property": "relaxed structure and formation energy", "method": {"name": "r²SCAN+rVV10", "program": "dft", "known_error": "On layered crystals in our tests, it missed measured formation enthalpies by 0.08 eV per atom and volumes by 1.9% on average. Its competing phases and elements may have used any of our builds. Put on one zero, their energies agreed within 0.13 meV per atom in nine of ten, but about one magnetic run in fifty ended in another state."}, "notes": ["The hull is built from a list of measured and predicted phases of these elements, in the same method. Most of those were relaxed by a learned potential and then loosely by DFT, which in a few left the potential's cell as it was.", "Without spin–orbit coupling, which lowers free atoms of Tl, Pb, Bi and Po, the cohesive energy is too high.", "A label such as Bi1 counts that element's sites, in the structure's order.", "The formation energy is relative to rhombohedral Bi and trigonal Te."], "caution": "Some of these results are doubtful; see the notes after them.", "values": {"formation_energy_eV_per_atom": -0.226, "energy_above_hull_meV_per_atom": null, "cohesive_energy_eV_per_atom": 2.75, "band_gap_eV": 0.0, "states_at_fermi_level_per_eV_per_atom": 0.02, "unenhanced_sommerfeld_coefficient_mJ_per_K2_per_mol_of_atoms": 0.05, "density_g_per_cm3": 8.0, "volume_Å3_per_atom": 34.93, "magnetic_order": "none", "formation_energy_with_spin_orbit_eV_per_atom": -0.169, "band_gap_with_spin_orbit_eV": 0.0, "states_at_fermi_level_with_spin_orbit_per_eV_per_atom": 0.07, "dimensions_of_bonding": 2, "is_polar": false, "nearest_neighbours_Å": {"Bi–Bi": 3.04, "Bi–Te": 3.06}, "neighbours": {"Bi1": "6 Te (3 at 3.06 and 3 at 3.26 Å) [BiTe₆ octahedron, angles 85 to 92°]", "Bi2": "6 Te (3 at 3.08 and 3 at 3.25 Å) [BiTe₆ octahedron, angles 86 to 92°]", "Bi3": "3 Bi at 3.04 Å and 3 Te at 3.66 Å", "Te1": "6 Bi (3 at 3.08 and 3 at 3.66 Å)", "Te2": "3 Bi at 3.06 Å", "Te3": "6 Bi (3 at 3.25 and 3 at 3.26 Å)"}, "lowest_mixture_of_other_formulas": null, "energy_above_that_mixture_meV_per_atom": null}, "measured": ["Measured at an unlisted temperature: a = 4.422 Å and c = 24.050 Å (Shimazaki and Ozawa, American Mineralogist 63, 1162, 1978; COD 9000678). The relaxed volume is 2.9% larger. In the measured cell, the relaxed fractional coordinates put every atom within 0.18 Å of its measured place. One Bi atom's 3 nearest Te in the measured crystal lie at a mean of 3.45 Å, and in the relaxed one the same atoms lie at a mean of 3.66 Å. One Bi atom's 3 nearest Bi in the measured crystal lie at a mean of 3.22 Å, and in the relaxed one the same atoms lie at a mean of 3.04 Å. Either the calculation or the measurement may be at fault, since published coordinates are often much less sure than the cell.", "The measured hardness is 0.667 GPa, a Vickers hardness, under a load of 15 g (quoted by Mindat).", "The measured standard entropy is 53.35 J/(K·mol of atoms), at 298 K, from electromotive force measurements (Hasanova et al., Physics and Chemistry of Solid State, 2020).", "Measured: density 8.23 g/cm³ (tsumoite).", "Measured: density 8.16 g/cm³ (tsumoite, measured specific gravity).", "Measured: formation enthalpy -34 kJ/mol, or -0.1762 eV/atom (298 K, EMF of concentration cells).", "Measured: formation enthalpy -34 kJ/mol (298 K, EMF of concentration cells).", "Measured: volume 33.94 Å³/atom (diffraction).", "Measured: volume 33.89 Å³/atom (diffraction)."], "structure": {"cell": {"a": 4.422, "c": 24.746}, "sites": [["Bi", "2c", 0, 0, 0.1277], ["Bi", "2d", "1/3", "2/3", 0.2911], ["Bi", "2d", "1/3", "2/3", 0.5335], ["Te", "2c", 0, 0, 0.3604], ["Te", "2d", "1/3", "2/3", 0.0593], ["Te", "2d", "1/3", "2/3", 0.7902]], "relaxed_in": "r²SCAN+rVV10", "before_relaxation": {"source": "a measured one from the Crystallography Open Database", "space_group": "P-3m1", "cell": {"a": 4.422, "c": 24.05}, "sites": [["Bi", "2c", 0, 0, 0.1252], ["Bi", "2d", "1/3", "2/3", 0.2922], ["Bi", "2d", "1/3", "2/3", 0.5407], ["Te", "2c", 0, 0, 0.3631], ["Te", "2d", "1/3", "2/3", 0.053], ["Te", "2d", "1/3", "2/3", 0.7889]]}}, "notes_on_the_results": {"notes": ["DFT reaches this structure both by itself and after a learned potential has taken the relaxation's first steps. No distortion of lower symmetry was looked for, except any that an order of spins or orbitals brings, so the crystal may be unstable against one.", "The values with spin–orbit coupling rest on a further run, with no atom moved. All the others leave it out. In our tests on four compounds of Pb, formation energies lay 0.12 eV per atom below measured enthalpies on average without the coupling, and 0.03 below with it. The coupling's change in the states at the Fermi level is only rough, above all near a band's edge, since its tetrahedra aren't corrected for the bands' curvature. The states vary steeply with energy near the Fermi level, so their average can be far from the density at that level itself.", "The states at the Fermi level are averaged over about 0.1 eV. Its bands overlap so little that this average may be what gives it most of them, so they and the Sommerfeld coefficient are only rough.", "Through its 6 Te, Bi1 shares edges with 9 Bi, and corners with 3 Bi (Bi–Te–Bi 180°). Through its 6 Te, Bi2 shares edges with 12 Bi, and corners with 6 Bi (Bi–Te–Bi 168 to 180°). Through its 3 Te, Bi3 shares edges with 3 Bi, and corners with 9 Bi (Bi–Te–Bi 74 to 168°).", "The strongest bonds, judged by their lengths, form layers, and the shortest contact between those is Bi–Te at 3.66 Å.", "Learned potentials relaxed some other structures of this formula and put them higher, and DFT didn't calculate them. The nearest is in space group Fm-3m, and is estimated to lie about 150 meV per atom higher.", "The relaxed crystal is itself among the listed phases, one from the Materials Project, and the Materials Project or the COD lists a sample in its space group.", "No moments survive from a start with parallel spins.", "It has no gap, as the valence and conduction bands overlap, by at least 0.03 eV.", "With spin–orbit coupling it has no gap, as the valence and conduction bands overlap by at least 0.06 eV. Without it there is none, as they overlap by at least 0.03 eV. The two overlaps come from different k-points, so a change in them needn't all be the coupling's.", "Its bands, in r²SCAN+rVV10, touch or overlap only slightly, and that functional can close a real gap."]}, "run_times": {"relaxation_and_ground_state": ["r²SCAN+rVV10 single point, 4 runs (12 atoms): from 6 s (36 k-points, light settings) to 9 s (36 k-points, spin-polarised, light settings) on 4 vCPUs, summing to 33 s.", "r²SCAN+rVV10 relaxation, 3 runs (12 atoms): from 6 s (144 k-points, 2 steps) to 14 s (144 k-points, 6 steps) on 16 vCPUs (AMD EPYC), summing to 28 s.", "r²SCAN+rVV10 relaxation (12 atoms, 25 k-points, 6 steps): 14 s on 4 vCPUs (AMD EPYC).", "r²SCAN+rVV10 single point with band energies, 4 runs (12 atoms, 98 k-points): from 5 s (bands at 22 k-points) to 20 s (bands at 233 k-points) on 16 vCPUs (AMD EPYC), summing to 40 s.", "r²SCAN+rVV10 single point with band energies (12 atoms, 98 k-points, bands at 4 k-points): 10 s on 4 vCPUs (AMD EPYC).", "r²SCAN+rVV10 single point with density of states (12 atoms, 98 k-points, 784-point k-mesh for the density of states): 19 s on 16 vCPUs (AMD EPYC).", "r²SCAN+rVV10+SOC single point with density of states (12 atoms, 98 k-points, 784-point k-mesh for the density of states): 4.7 min on 16 vCPUs (AMD EPYC).", "r²SCAN+rVV10+SOC single point with band energies, 2 runs (12 atoms, 98 k-points): 25 s (bands at 11 k-points) and 33 s (with a search for the band edges over many further k-points) on 16 vCPUs (AMD EPYC).", "Together these used 2.0 vCPU-hours."]}}